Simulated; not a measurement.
{"formula": "ScIrO4", "space_group": "P2_1/c", "property": "refractive index and optical absorption", "method": {"name": "r²SCAN by independent particles, moved to HSE06's gap, without excitons, local fields, phonons or spin–orbit coupling", "program": "dft", "known_error": "In our test on PbTe, whose gap spin–orbit coupling nearly closes, this method falsely made it a solar cell of 28% efficiency."}, "notes": ["Spin–orbit coupling, which is left out, may change the gap and this spectrum.", "The onsets share the error of HSE06's gap. In our one test on a magnet of a 4d or 5d metal HSE06's gap was about 2 eV wider than the measured one, and in 44 magnetic insulators of 3d metals it missed by 0.7 eV on average.", "Coordinates of k are in the reciprocal axes of the conventional cell.", "The remaining notes are on the crystal's structure and ground state.", "The ground state's two gaps alone don't show whether spin–orbit coupling has inverted the bands.", "With spin–orbit coupling a gap in r²SCAN is usually too narrow, unless the bands are inverted, so it needn't be nearer the real one than the gap without.", "The magnetic orders were compared without spin–orbit coupling, which is strong on Ir, and can change which is lowest.", "r²SCAN can choose the wrong magnetic order, or give one to a crystal that really has none."], "caution": "Some of these results are doubtful; see the notes after them.", "values": {"refractive_index_at_long_wavelengths": 3.45, "electronic_permittivity": 11.9, "refractive_index_at_589_nm": 3.38, "refractive_index_at_589_nm_by_polarisation": {"along b": 2.8, "nearly perpendicular to the ab plane": 3.93, "at 4° from a": 3.4}, "birefringence_at_long_wavelengths": 0.428, "birefringence_at_589_nm": 1.123, "abbe_number": null, "onset_of_direct_absorption_at_1_per_μm_eV": 1.34, "onset_above_band_gap_eV": 0.14, "onset_of_direct_absorption_at_10_per_μm_eV": 1.37, "direct_absorption_at_589_nm_per_μm": 72, "efficiency_of_an_ideal_solar_cell_0.5_μm_thick_by_direct_absorption_percent": 29.0}, "structure": {"cell": {"a": 7.371, "b": 5.149, "c": 7.178, "beta": 100.23}, "sites": [["Sc", "4e", 0.1594, 0.241, 0.3578], ["Ir", "4e", 0.333, 0.7429, 0.1952], ["O", "4e", 0.0955, 0.5668, 0.1904], ["O", "4e", 0.2017, 0.0574, 0.1034], ["O", "4e", 0.3247, 0.5992, 0.9416], ["O", "4e", 0.4339, 0.0917, 0.8088]], "relaxed_in": "r²SCAN", "starting_structure": "a calculated one from the Alexandria database"}, "ground_state": {"method": "r²SCAN", "program": "dft", "energy_above_hull_meV_per_atom": 29, "magnetic_order": "antiferromagnetic"}, "notes_on_the_results": {"notes": ["Spin–orbit coupling takes much of r²SCAN's gap, so this spectrum, which lacks it, may be far from the real one.", "Every transition is moved up by 0.98 eV, which makes the least direct gap 1.34 eV, as in HSE06. The band gap in HSE06 is 1.20 eV, and without phonons nothing is absorbed between the two.", "The transition across r²SCAN's least direct gap, at the zone-boundary point k = (0.5, 0, −0.5), is weak: its Kane energy 2|p|²/m is 0.05 eV, as a mean over polarisations. No transition at that point up to 3.0 eV higher has a mean Kane energy of 1 eV. But absorption is strong just above that gap, so the transition across the least direct gap doesn't describe the edge.", "Up to 8 eV, the mean ε₂, smoothed, has peaks of 20 at 2.1 eV and 5.1 at 4.3 eV.", "Light of 589 nm lies above the direct gap, so the index there is the real part of a complex one, which we haven't tested and which can change fast with the wavelength. The mean index doesn't rise from 656 nm to 486, where it is 3.76 and 1.41, so it has no Abbe number.", "Sunlight (AM1.5G) offers 40.2 mA/cm² above the band gap of 1.20 eV, of which a film 500 nm thick on a mirror, with no reflection at its front, absorbs 35.1 by direct transitions. With only the radiative loss of a perfect absorber with that gap, a film's efficiency would be 29.0%. That is as uncertain as the absorption near the edge.", "The shift exceeds the gap that it corrects, so the strength of the absorption near the edge is uncertain. Where that absorption is strong, the index is uncertain too, even at long wavelengths. In a magnet one shift for all transitions is crude, and those within an ion's own shell, which colour many such crystals, are missing. If p, d or f levels of Ir form a band edge, spin–orbit coupling mixes them, which can brighten a weak or forbidden transition, though not one that parity forbids.", "HSE06 can hold up moments and open a false gap in a compound of a 4d or 5d metal that is really a metal, as many ruthenates and molybdates are.", "The remaining notes are on the crystal's structure and ground state.", "Without a U, the gap in r²SCAN of a compound with moments on an open d shell can be several times too narrow.", "By the formula's charges, its Ir has four 5d electrons, and in an octahedron spin–orbit coupling usually leaves such an ion with no moment (J = 0). So the real crystal may well have no moments on Ir, and no order of them. In our tests K₂OsBr₆ and Ba₂YIrO₆ kept their moments even with the coupling, though both are really non-magnetic (Warzanowski et al., doi:10.1103/PhysRevB.108.125120, 2023; and Hammerath et al., arXiv:1707.06027, 2017)."]}, "run_times": {"this_property": ["HSE06 single point with band energies (24 atoms, 24 k-points, bands at 4 k-points, spin-polarised): 1.7 min on 16 vCPUs (Intel Xeon).", "r²SCAN single point with independent-particle optics, 2 runs (24 atoms, 144 k-points, spin-polarised): 81 s (1 k-point for the optics, 68 empty bands) and 13 min (103 empty bands) on 16 vCPUs (AMD EPYC).", "Together these used 4.4 vCPU-hours."]}}